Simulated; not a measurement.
{"formula": "Ba2CuZnO2Se2", "space_group": "P3m1", "property": "relaxed structure and formation energy", "method": {"name": "r²SCAN", "program": "dft", "known_error": "On compounds other than oxides and halides in our tests, it missed measured formation enthalpies by 0.06 eV per atom and volumes by 1.6% on average. Its competing phases and elements may have used any of our builds. Put on one zero, their energies agreed within 0.13 meV per atom in nine of ten, but about one magnetic run in fifty ended in another state."}, "notes": ["A learned potential took the relaxation's first steps, and DFT finished it. No distortion of lower symmetry was looked for, except any that an order of spins or orbitals brings, so the crystal may be unstable against one.", "The hull is built from a list of measured and predicted phases of these elements, in the same method. Most of those were relaxed by a learned potential and then loosely by DFT, which in a few left the potential's cell as it was.", "In our tests the cohesive energies of 22 transition metals missed by 0.4 eV per atom on average, and a compound carries its elements' errors in proportion.", "The states at the Fermi level are averaged over about 0.1 eV.", "A label such as Ba1 counts that element's sites, in the structure's order.", "Our list of phases has no other structure of this formula, so none was compared.", "r²SCAN binds monovalent Cu in oxides too weakly against divalent Cu and the metal, by about 0.1 eV for each Cu atom in our test against measurement. So it makes Cu₂O unstable against CuO and Cu, though the real one is stable.", "r²SCAN can give a metal moments that are too large, or that the real one lacks, and can choose the wrong order."], "caution": "Some of these results are doubtful; see the notes after them.", "structure": {"cell": {"a": 4.144, "c": 12.149}, "sites": [["Ba", "1a", 0, 0, 0], ["Ba", "1b", "1/3", "2/3", 0.4928], ["Cu", "1c", "2/3", "1/3", 0.2219], ["Zn", "1c", "2/3", "1/3", 0.7163], ["O", "1c", "2/3", "1/3", 0.0667], ["O", "1c", "2/3", "1/3", 0.5608], ["Se", "1a", 0, 0, 0.2803], ["Se", "1b", "1/3", "2/3", 0.788]], "relaxed_in": "r²SCAN", "before_relaxation": {"source": "a calculated one from the Open Quantum Materials Database", "space_group": "P3m1", "cell": {"a": 4.164, "c": 12.211}, "sites": [["Ba", "1a", 0, 0, 0], ["Ba", "1b", "1/3", "2/3", 0.4898], ["Cu", "1c", "2/3", "1/3", 0.2215], ["Zn", "1c", "2/3", "1/3", 0.7163], ["O", "1c", "2/3", "1/3", 0.0661], ["O", "1c", "2/3", "1/3", 0.5594], ["Se", "1a", 0, 0, 0.2798], ["Se", "1b", "1/3", "2/3", 0.789]]}}, "values": {"formation_energy_eV_per_atom": -1.739, "energy_above_hull_meV_per_atom": 95, "cohesive_energy_eV_per_atom": 4.26, "band_gap_eV": 0.0, "states_at_fermi_level_per_eV_per_atom": 0.38, "unenhanced_sommerfeld_coefficient_mJ_per_K2_per_mol_of_atoms": 0.9, "density_g_per_cm3": 5.45, "volume_Å3_per_atom": 22.59, "magnetic_order": "ferromagnetic", "kind_of_order_is_decided_in_this_method": false, "net_moment_μB_per_formula_unit": 0.83, "dimensions_of_bonding": 3, "is_polar": true, "nearest_neighbours_Å": {"Cu–O": 1.89, "Zn–O": 1.89, "Cu–Se": 2.5, "Ba–O": 2.53, "Zn–Se": 2.55}, "neighbours": {"Ba1 and Ba2": "3 O at 2.53 Å and 4 Se at 3.41 to 3.59 Å", "Cu": "1 O at 1.89 Å and 3 Se at 2.50 Å [CuOSe₃ tetrahedron]", "Zn": "1 O at 1.89 Å and 3 Se at 2.55 Å [ZnOSe₃ tetrahedron]", "O1": "1 Cu at 1.89 Å and 3 Ba at 2.53 Å", "O2": "1 Zn at 1.89 Å and 3 Ba at 2.53 Å", "Se1": "3 Cu at 2.50 Å and 4 Ba (1 at 3.41 and 3 at 3.52 Å)", "Se2": "3 Zn at 2.55 Å and 4 Ba (3 at 3.52 and 1 at 3.59 Å)"}, "shortest_distances_of_other_pairs_Å": {"Ba–Cu": 3.6, "Ba–Zn": 3.62}, "lowest_mixture_of_other_formulas": [{"formula": "BaSe", "space_group": "Fm-3m", "share_of_atoms": 0.417, "formation_energy_eV_per_atom": -2.389, "structure_is_from": "the Materials Project"}, {"formula": "ZnO", "space_group": "P6_3mc", "share_of_atoms": 0.25, "formation_energy_eV_per_atom": -1.636, "structure_is_from": "the Materials Project"}, {"formula": "BaSeO3", "space_group": "P2_1/m", "share_of_atoms": 0.208, "formation_energy_eV_per_atom": -2.066, "structure_is_from": "the Materials Project"}, {"formula": "Cu", "share_of_atoms": 0.125}], "energy_above_that_mixture_meV_per_atom": 95}, "notes_on_the_results": {"notes": ["Through its 3 O and 4 Se, Ba1 shares edges with 6 Ba, 3 Cu and 3 Zn, and corners with 6 Ba and 3 Zn. Through its 3 O and 4 Se, Ba2 shares edges with 6 Ba, 3 Cu and 3 Zn, and corners with 6 Ba and 3 Cu. Through its 1 O and 3 Se, Cu shares edges with 6 Ba, and corners with 3 Ba and 6 Cu (Cu–Se–Cu 112°). Through its 1 O and 3 Se, Zn shares edges with 6 Ba, and corners with 3 Ba and 6 Zn (Zn–Se–Zn 109°).", "The formation energy is relative to bcc Ba, fcc Cu, hcp Zn, O₂ molecules and trigonal Se.", "The magnetic order is undecided, since the lowest states are too close to rank with confidence."]}, "run_times": {"relaxation_and_ground_state": ["The learned potential PET-MAD, first guess at the structure, which DFT may not use (8 atoms): 10 s on 4 vCPUs (AMD EPYC).", "r²SCAN single point, 7 runs (8 atoms): from 15 s (72 k-points, spin-polarised) to 44 s (400 k-points, spin-polarised, light settings) on 4 vCPUs, summing to 3.8 min.", "r²SCAN single point, 10 runs (spin-polarised): from 11 s (16 atoms, 200 k-points, light settings) to 71 s (32 atoms, 144 k-points, light settings) on 16 vCPUs (AMD EPYC), summing to 4.0 min.", "r²SCAN relaxation (8 atoms, 225 k-points, spin-polarised, 5 steps): 15 s on 16 vCPUs (AMD EPYC).", "r²SCAN single point with band energies, 2 runs (8 atoms, 576 k-points, spin-polarised): 21 s (bands at 3 k-points) and 35 s (bands at 166 k-points) on 16 vCPUs (AMD EPYC).", "Together these used 98 vCPU-minutes."]}}